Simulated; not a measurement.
{"formula": "RbKSiSe3", "space_group": "C2/m", "property": "effective masses", "method": {"name": "r²SCAN+rVV10 without spin–orbit coupling or phonons, as the bare bands' conductivity masses, averaged over each edge's carriers at 300 K", "program": "The DFT code and BoltzTraP2 26.3.1", "known_error": "In our tests against HSE06 with spin–orbit coupling, r²SCAN's mean masses were 8% off for the electrons of 12 semiconductors and 13% off for the holes of nine, which were mostly too light."}, "notes": ["A carrier's mass is the harmonic mean over directions.", "The distance to the next band is the least at one k-point, among the states within 0.1 eV of the edge.", "Coordinates of k are in the reciprocal axes of the conventional cell.", "The remaining notes are on the crystal's structure and ground state.", "The gap in r²SCAN+rVV10 is typically 20 to 30% too narrow, by our tests."], "structure": {"cell": {"a": 13.546, "b": 6.979, "c": 9.805, "beta": 125.83}, "sites": [["Rb", "4i", 0.1954, 0, 0.8186], ["K", "4i", 0.4152, 0, 0.6324], ["Si", "4i", 0.121, 0, 0.1864], ["Se", "4g", 0, 0.2483, 0], ["Se", "4i", 0.1164, 0, 0.4083], ["Se", "4i", 0.303, 0, 0.2348]], "relaxed_in": "r²SCAN+rVV10", "starting_structure": "a calculated one from the Open Quantum Materials Database"}, "values": {"electron_mass_mₑ": 0.82, "electron_masses_by_direction_mₑ": {"at 21° from [101]": 0.61, "along b": 0.62, "along [10−1]": 2.5}, "electron_density_of_states_mass_mₑ": 0.94, "effective_density_of_conduction_states_at_300_K_per_cm3": 2.3e+19, "conduction_bottom_at": "zone-boundary point k = (1, 0, −0.5)", "distance_to_the_next_conduction_band_eV": 1.04, "hole_mass_mₑ": 2.3, "hole_masses_by_direction_mₑ": {"along b": 1.7, "at 10° from the normal to the ab plane": 1.9, "at 10° from a": 5.3}, "hole_density_of_states_mass_mₑ": 2.3, "effective_density_of_valence_states_at_300_K_per_cm3": 8.6e+19, "valence_top_at": "Γ", "distance_to_the_next_valence_band_eV": 0.03}, "ground_state": {"method": "r²SCAN+rVV10", "program": "dft", "energy_above_hull_meV_per_atom": 0, "magnetic_order": "none"}, "run_times": {"this_property": ["r²SCAN+rVV10 single point with band energies, 5 runs (12 atoms, 30 k-points): from 9 s (bands at 46 k-points) to 37 s (bands at 246 k-points) on 16 vCPUs, summing to 2.0 min.", "BoltzTraP2, band interpolation and Boltzmann transport (12 atoms, 5 bands, 524 irreducible k-points): 4 s on 4 vCPUs (Intel Xeon).", "Together these used 32 vCPU-minutes."]}}